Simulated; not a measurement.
{"formula": "C36H20F8N4O8", "space_group": "P-1", "property": "electric field gradients and quadrupole couplings", "method": {"name": "r²SCAN+rVV10", "program": "dft", "known_error": "In our tests on 74 crystals, 83 quadrupole couplings of various elements lay typically 10% from the measured ones, and within 25% four times in five, though small ones can be far off."}, "notes": ["The gradients are for atoms at rest. Vzz is the tensor's principal value of largest size. A coupling is the size of eQVzz/h, for the isotope's tabulated quadrupole moment Q (Stone, IAEA, INDC(NDS)-0833, 2021). A site's number counts its element's sites in the structure's order.", "Our tests had no ²H, and no ¹⁴N in a molecule. Where water or a CH₃, NH₃ or NH₄ group turns, a measured coupling is an average, and can be far smaller.", "The remaining notes are on the crystal's structure and ground state.", "In a crystal of molecules, the gap in r²SCAN+rVV10 was typically 35 to 45% narrower than by G₀W₀ in our tests."], "caution": "Some of these results are doubtful; see the notes after them.", "structure": {"cell": {"a": 7.814, "b": 9.61, "c": 10.78, "alpha": 87.86, "beta": 71.81, "gamma": 74.83}, "sites": [["C", "2i", 0.0325, 0.4781, 0.1174], ["C", "2i", 0.0524, 0.0672, 0.0859], ["C", "2i", 0.0718, 0.7369, 0.4062], ["C", "2i", 0.1043, 0.1628, 0.5162], ["C", "2i", 0.1218, 0.4131, 0.8872], ["C", "2i", 0.128, 0.8785, 0.9196], ["C", "2i", 0.1398, 0.7467, 0.2709], ["C", "2i", 0.1537, 0.3948, 0.0075], ["C", "2i", 0.1702, 0.0252, 0.5576], ["C", "2i", 0.1776, 0.9502, 1.0072], ["C", "2i", 0.1756, 0.6294, 0.4654], ["C", "2i", 0.2094, 0.2026, 0.3968], ["C", "2i", 0.2467, 0.3178, 0.7687], ["C", "2i", 0.2613, 0.7475, 0.835], ["C", "2i", 0.3024, 0.6498, 0.199], ["C", "2i", 0.3339, 0.9343, 0.4786], ["C", "2i", 0.337, 0.5352, 0.3886], ["C", "2i", 0.3696, 0.105, 0.3226], ["H", "2i", 0.0625, 0.8255, 0.2203], ["H", "2i", 0.0966, 0.9849, 0.6481], ["H", "2i", 0.1364, 0.6192, 0.5703], ["H", "2i", 0.1666, 0.3079, 0.3607], ["H", "2i", 0.3568, 0.6498, 0.0932], ["H", "2i", 0.4129, 0.1155, 0.7165], ["H", "2i", 0.39, 0.8275, 0.508], ["H", "2i", 0.485, 0.536, 0.8021], ["H", "2i", 0.4228, 0.4487, 0.4273], ["H", "2i", 0.4511, 0.1306, 0.2273], ["O", "2i", 0.2778, 0.744, 0.7171], ["O", "2i", 0.2887, 0.1831, 0.7966], ["O", "2i", 0.298, 0.3668, 0.6611], ["O", "2i", 0.3458, 0.652, 0.8958], ["N", "2i", 0.3951, 0.5467, 0.2588], ["N", "2i", 0.4299, 0.9738, 0.3632], ["F", "2i", 0.0719, 0.4549, 0.23], ["F", "2i", 0.1109, 0.1293, 0.1686], ["F", "2i", 0.3075, 0.3016, 0.0184], ["F", "2i", 0.3506, 0.909, 1.0163]], "relaxed_in": "r²SCAN+rVV10", "starting_structure": "a measured one from the Crystallography Open Database"}, "values": {"sites": {"C1": {"Vzz_1e21_V_per_m2": 4.21, "asymmetry": 0.65}, "C2": {"Vzz_1e21_V_per_m2": 4.1, "asymmetry": 0.65}, "C3": {"Vzz_1e21_V_per_m2": 3.7, "asymmetry": 0.25}, "C4": {"Vzz_1e21_V_per_m2": 3.31, "asymmetry": 0.39}, "C5": {"Vzz_1e21_V_per_m2": 1.37, "asymmetry": 0.09}, "C6": {"Vzz_1e21_V_per_m2": 1.6, "asymmetry": 0.15}, "C7": {"Vzz_1e21_V_per_m2": 2.87, "asymmetry": 0.1}, "C8": {"Vzz_1e21_V_per_m2": 3.83, "asymmetry": 0.73}, "C9": {"Vzz_1e21_V_per_m2": 3.03, "asymmetry": 0.13}, "C10": {"Vzz_1e21_V_per_m2": 4.01, "asymmetry": 0.66}, "C11": {"Vzz_1e21_V_per_m2": 3.18, "asymmetry": 0.26}, "C12": {"Vzz_1e21_V_per_m2": 3.02, "asymmetry": 0.11}, "C13": {"Vzz_1e21_V_per_m2": 3.11, "asymmetry": 0.45}, "C14": {"Vzz_1e21_V_per_m2": 3.07, "asymmetry": 0.28}, "C15": {"Vzz_1e21_V_per_m2": -3.51, "asymmetry": 0.93}, "C16": {"Vzz_1e21_V_per_m2": 3.28, "asymmetry": 0.86}, "C17": {"Vzz_1e21_V_per_m2": -3.42, "asymmetry": 0.94}, "C18": {"Vzz_1e21_V_per_m2": 3.12, "asymmetry": 0.79}, "H1": {"Vzz_1e21_V_per_m2": 2.83, "asymmetry": 0.07, "isotope": "2H", "quadrupole_coupling_size_MHz": 0.196, "highest_NQR_line_MHz": 0.15}, "H2": {"Vzz_1e21_V_per_m2": 2.86, "asymmetry": 0.05, "isotope": "2H", "quadrupole_coupling_size_MHz": 0.198, "highest_NQR_line_MHz": 0.151}, "H3": {"Vzz_1e21_V_per_m2": 2.79, "asymmetry": 0.07, "isotope": "2H", "quadrupole_coupling_size_MHz": 0.193, "highest_NQR_line_MHz": 0.148}, "H4": {"Vzz_1e21_V_per_m2": 2.92, "asymmetry": 0.07, "isotope": "2H", "quadrupole_coupling_size_MHz": 0.202, "highest_NQR_line_MHz": 0.155}, "H5": {"Vzz_1e21_V_per_m2": 2.55, "asymmetry": 0.09, "isotope": "2H", "quadrupole_coupling_size_MHz": 0.176, "highest_NQR_line_MHz": 0.136}, "H6": {"Vzz_1e21_V_per_m2": 0.4, "asymmetry": 0.83, "isotope": "2H", "quadrupole_coupling_size_MHz": 0.028, "highest_NQR_line_MHz": 0.027}, "H7": {"Vzz_1e21_V_per_m2": 2.75, "asymmetry": 0.04, "isotope": "2H", "quadrupole_coupling_size_MHz": 0.19, "highest_NQR_line_MHz": 0.144}, "H8": {"Vzz_1e21_V_per_m2": 1.13, "asymmetry": 0.32, "isotope": "2H", "quadrupole_coupling_size_MHz": 0.078, "highest_NQR_line_MHz": 0.065}, "H9": {"Vzz_1e21_V_per_m2": 2.75, "asymmetry": 0.05, "isotope": "2H", "quadrupole_coupling_size_MHz": 0.19, "highest_NQR_line_MHz": 0.145}, "H10": {"Vzz_1e21_V_per_m2": 2.8, "asymmetry": 0.08, "isotope": "2H", "quadrupole_coupling_size_MHz": 0.193, "highest_NQR_line_MHz": 0.149}, "O1": {"Vzz_1e21_V_per_m2": -13.8, "asymmetry": 0.27, "isotope": "17O", "quadrupole_coupling_size_MHz": 8.57, "highest_NQR_line_MHz": 2.53}, "O2": {"Vzz_1e21_V_per_m2": 11.2, "asymmetry": 0.55, "isotope": "17O", "quadrupole_coupling_size_MHz": 6.95, "highest_NQR_line_MHz": 1.98}, "O3": {"Vzz_1e21_V_per_m2": -14.6, "asymmetry": 0.11, "isotope": "17O", "quadrupole_coupling_size_MHz": 9.06, "highest_NQR_line_MHz": 2.71}, "O4": {"Vzz_1e21_V_per_m2": -10.6, "asymmetry": 0.89, "isotope": "17O", "quadrupole_coupling_size_MHz": 6.56, "highest_NQR_line_MHz": 1.77}, "N1": {"Vzz_1e21_V_per_m2": -3.22, "asymmetry": 0.43, "Vzz_axis": "towards a neighbouring H", "isotope": "14N", "quadrupole_coupling_size_MHz": 1.59, "highest_NQR_line_MHz": 1.36}, "N2": {"Vzz_1e21_V_per_m2": -6.72, "asymmetry": 0.16, "Vzz_axis": "towards a neighbouring H", "isotope": "14N", "quadrupole_coupling_size_MHz": 3.32, "highest_NQR_line_MHz": 2.62}, "F1": {"Vzz_1e21_V_per_m2": 28.4, "asymmetry": 0.15}, "F2": {"Vzz_1e21_V_per_m2": 28.3, "asymmetry": 0.17}, "F3": {"Vzz_1e21_V_per_m2": 28.7, "asymmetry": 0.16}, "F4": {"Vzz_1e21_V_per_m2": 28.4, "asymmetry": 0.17}}}, "ground_state": {"method": "r²SCAN+rVV10", "program": "dft", "energy_above_hull_meV_per_atom": 308, "magnetic_order": "none"}, "notes_on_the_results": {"notes": ["By Löwdin's projections, N1's p orbital along the axis of Vzz holds 1.39 electrons, and the two across it 1.25 each on average; N2's p orbital along the axis of Vzz holds 1.48 electrons, and the two across it 1.20 each on average. These counts move charge from anions to cations, so they compare only between sites with like neighbours, and to about 0.03 electron. In our tests such counts followed large changes of a gradient, but not always those of about 10%.", "Where the asymmetry is near 1, Vzz's sign and axis say little.", "The remaining notes are on the crystal's structure and ground state.", "Its volume ends 8% smaller and its cell's a ends 6% shorter than in the measured structure from which it began. The calculation leaves out thermal and zero-point expansion."]}, "run_times": {"this_property": ["r²SCAN+rVV10 single point with electric field gradients (76 atoms, 60 k-points): 81 s on 16 vCPUs (Intel Xeon).", "r²SCAN+rVV10 single point (76 atoms, 60 k-points): 70 s on 16 vCPUs (Intel Xeon).", "Together these used 40 vCPU-minutes."]}}